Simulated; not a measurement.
{"formula": "NiCu4Zn4", "space_group": "I4/mmm", "property": "plasma frequency and Fermi velocity", "method": {"name": "r²SCAN", "program": "The DFT code and BoltzTraP2 26.3.1", "known_error": "In our tests on 28 metals, its plasma frequencies missed the measured ones by 13% in the median and were mostly too high, most of all in the magnets Fe and FeSn, at 1.7 and 2.6 times the measured."}, "notes": ["BoltzTraP2 interpolated the bands from 457 irreducible k-points. The sums over the Fermi surface are at 300 K, without spin–orbit coupling. The plasma frequency is Drude's, unscreened. All electrons are taken to have one mean free path λ, which isn't calculated. Correlations that make electrons heavier are left out."], "structure": {"cell": {"a": 7.814, "c": 3.582}, "sites": [["Ni", "2a", 0, 0, 0], ["Cu", "8i", 0.3349, 0, 0], ["Zn", "8h", 0.3353, 0.3353, 0]], "relaxed_in": "r²SCAN", "starting_structure": "a calculated one from the Alexandria database"}, "values": {"plasma_frequency_eV": 7.69, "rms_fermi_velocity_1e5_m_per_s": 9.06, "resistivity_times_mean_free_path_1e-16_ohm_m2": 7.85, "lowest_plasma_frequency_eV": 7.59, "highest_plasma_frequency_eV": 7.89, "resistivity_times_mean_free_path_along_best_axis_1e-16_ohm_m2": 7.84, "resistivity_times_mean_free_path_along_worst_axis_1e-16_ohm_m2": 7.86}, "ground_state": {"method": "r²SCAN", "program": "dft", "energy_above_hull_meV_per_atom": 30, "magnetic_order": "none"}, "notes_on_the_results": {"notes": ["The plasma frequency is 7.59 eV in the ab plane and 7.89 along c, with a root mean square of 7.69. On their own k-mesh, these sums have 0.34 states per eV and atom at the Fermi level.", "The resistivity times λ is 7.86 × 10⁻¹⁶ Ω m² in the ab plane and 7.84 along c, with a harmonic mean of 7.85."]}, "run_times": {"this_property": ["r²SCAN single point with band energies (9 atoms, 375 k-points, bands at 78 k-points): 7 s on 4 vCPUs (AMD EPYC).", "r²SCAN single point with band energies, 4 runs (9 atoms, 375 k-points): from 9 s (bands at 210 k-points) to 20 s (bands at 457 k-points) on 16 vCPUs (AMD EPYC), summing to 52 s.", "BoltzTraP2, band interpolation and Boltzmann transport, 3 runs (9 atoms, 5 bands): from 12 s (78 irreducible k-points) to 14 s (457 irreducible k-points) on 4 vCPUs (AMD EPYC), summing to 38 s.", "Together these used 17 vCPU-minutes."]}}